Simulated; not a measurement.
{"formula": "NiTi6N3", "space_group": "P2_1/m", "property": "plasma frequency and Fermi velocity", "method": {"name": "r²SCAN", "program": "The DFT code and BoltzTraP2 26.3.1", "known_error": "In our tests on 28 metals, its plasma frequencies missed the measured ones by 13% in the median and were mostly too high, most of all in the magnets Fe and FeSn, at 1.7 and 2.6 times the measured."}, "notes": ["BoltzTraP2 interpolated the bands from 650 irreducible k-points. The sums over the Fermi surface are at 300 K, without spin–orbit coupling. The plasma frequency is Drude's, unscreened. All electrons are taken to have one mean free path λ, which isn't calculated. Correlations that make electrons heavier are left out."], "structure": {"cell": {"a": 9.023, "b": 2.999, "c": 9.484, "beta": 110.47}, "sites": [["Ni", "2e", 0.1282, 0.25, 0.3889], ["Ti", "2e", 0.035, 0.25, 0.8714], ["Ti", "2e", 0.2704, 0.25, 0.1624], ["Ti", "2e", 0.4315, 0.25, 0.7213], ["Ti", "2e", 0.6455, 0.25, 0.5615], ["Ti", "2e", 0.659, 0.25, 0.063], ["Ti", "2e", 0.863, 0.25, 0.3706], ["N", "2e", 0.2281, 0.25, 0.7816], ["N", "2e", 0.4639, 0.25, 0.3582], ["N", "2e", 0.8521, 0.25, 0.9796]], "relaxed_in": "r²SCAN", "starting_structure": "a calculated one from the Alexandria database"}, "values": {"plasma_frequency_eV": 2.27, "rms_fermi_velocity_1e5_m_per_s": 2.16, "resistivity_times_mean_free_path_1e-16_ohm_m2": 22.4, "lowest_plasma_frequency_eV": 1.53, "highest_plasma_frequency_eV": 2.95, "resistivity_times_mean_free_path_along_best_axis_1e-16_ohm_m2": 13.7, "resistivity_times_mean_free_path_along_worst_axis_1e-16_ohm_m2": 42.8}, "ground_state": {"method": "r²SCAN", "program": "dft", "energy_above_hull_meV_per_atom": 72, "magnetic_order": "none"}, "notes_on_the_results": {"notes": ["The plasma frequency is 2.95 eV along b, 2.10 at 11° from c and 1.53 at 11° from the normal to the bc plane, with a root mean square of 2.27. On their own k-mesh, these sums have 0.51 states per eV and atom at the Fermi level.", "The resistivity times λ is 13.7 × 10⁻¹⁶ Ω m² along b, 26.6 at 10° from c and 42.8 at 10° from the normal to the bc plane, with a harmonic mean of 22.4."]}, "run_times": {"this_property": ["r²SCAN single point with band energies, 5 runs (20 atoms, 192 k-points): from 29 s (bands at 88 k-points) to 68 s (bands at 650 k-points) on 16 vCPUs (Intel Xeon), summing to 3.9 min.", "BoltzTraP2, band interpolation and Boltzmann transport, 3 runs (20 atoms, 10 bands): from 2 s (88 irreducible k-points) to 4 s (650 irreducible k-points) on 4 vCPUs (AMD EPYC), summing to 9 s.", "Together these used 64 vCPU-minutes."]}}